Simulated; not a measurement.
{"fragment": "star-C4", "formula": "C4", "abbreviations": {"star-C4": "three bare carbon atoms around a fourth, C4"}, "face": "Rh(111)", "about": "Part of a survey of atoms and small clusters of C, B, Si and P, some with N or O, which a precursor or co-reactant might leave in the thermal atomic layer deposition of Rh on itself. The slab was cut from the crystal at rev-vdW-DF2's lattice (a = 3.811 Å), and is 6.6 Å thick, with its lowest 50% of atoms held. In rev-vdW-DF2's tests of this slab with Cl, CO and an adatom, a finer k-mesh than the energies' moved an energy of adsorption by up to 0.01 eV (0.6%), a wider cell (where the site was the same) by 0.04 eV (2.1%), and more held layers by 0.06 eV (3.0%), where the percentages are of those energies' mean size. The clean slab has no moment in rev-vdW-DF2, but r²SCAN+rVV10 has a magnetic state that is 3 meV an atom lower, which isn't used.", "method": "Plane-wave PAW DFT. rev-vdW-DF2 made the structures and vibrations, from starts that learned potentials proposed, and r²SCAN+rVV10, optB88-vdW and RPBE are single points on those structures. optB88-vdW is close kin to rev-vdW-DF2, so their agreement shows little, and RPBE has no dispersion, so it binds large fragments too weakly. A star marks what is adsorbed. Each fragment is alone in its cell on a clean face, where a film that grows is crowded and rough. Energies are electronic, with no zero-point energy unless they say so. The slab is Rh64, with its lowest 32 atoms held, in a cell of 1.01 nm² by 22.5 Å, with a dipole correction. Its k-mesh is 2×2 shifted for structures and 3×3 shifted for energies, which are extrapolated from a Gaussian smearing of 0.2 eV. Each energy had a search for lower electronic states. rev-vdW-DF2's also tested for a magnet, and the other methods have spin only where it found one. Free molecules and solids were relaxed in rev-vdW-DF2 too, in cells and meshes of their own, and each method has one cutoff for them and the slab. Atoms count as bonded within 1.22 times the sum of their covalent radii plus 0.1 Å, and hollows of different stacking aren't told apart. Wavenumbers are with the slab held still, so by the reduced mass the stretch of a bond to one of its atoms is too low, by up to about half where that atom is much the lighter.", "search": "The learned potential PET-MAD relaxed 112 starts, which were made by docking it at random sites. It then tried 64 changes to the lowest. Another learned potential relaxed 144 more starts. DFT relaxed 2 of the proposed structures.", "known_errors": ["Against 9 binding energies of H, O and small molecules on Ru, Rh and Ir, derived from measurements, the mean absolute error was 0.33 eV (29% of the mean size) in rev-vdW-DF2, 0.49 (43%) in r²SCAN+rVV10, 0.33 (29%) in optB88-vdW and 0.29 (25%) in RPBE. In rev-vdW-DF2, all of them were too strong. RPBE's error is mostly that of NH₃ and two alkanes, which it binds too weakly or not at all. In rev-vdW-DF2, 7 differences between them of over 0.2 eV (0.61 on average) were 25% off, and 100% had the right sign. So rev-vdW-DF2 missed our pass mark (0.2 eV and 25%, with differences under 50% off and 85% right in sign). Trends between faces are barely tested. No measured case had a halogen, a precursor or a large ligand, or was on Mo or a compound.", "No measured case had B, Si, P, a bare cluster or a C–C scission, and the error in an energy of formation grows with each atom.", "A random 75 early fragments were searched again, about three times as hard and from another seed. In rev-vdW-DF2 that found a state over 0.1 eV lower (3% of a mean formation energy) in 6 of them, by at most 0.8 eV. The larger ones among them had had about 50 to 65 starts on PET-MAD, where later ones have 112."], "first_starts_that_became_something_else_on_PET-MAD": {"CCCC*": 19, "cyclo[C(C)CC]*": 4}, "formation_energy_eV": {"reaction": "4 CH4(g) → star-C4* + 8 H2(g)", "rev-vdW-DF2": 7.2, "r²SCAN+rVV10": 7.76, "optB88-vdW": 7.41, "RPBE": 8.49, "range": "1.29 eV, 17% of their mean size (0.56 eV without RPBE)", "signs": "agree"}, "formation_energy_per_atom_eV": {"rev-vdW-DF2": 1.8, "r²SCAN+rVV10": 1.94, "optB88-vdW": 1.85, "RPBE": 2.12}, "in_rev-vdW-DF2": {"bonded": "C to 3 Rh (×3); C to 1 Rh", "bonds_to_the_slab_Å": {"C1–Rh(s)": [1.99, 2.0, 2.1], "C2–Rh(s)": [2.02], "C3–Rh(s)": [1.99, 2.0, 2.1], "C4–Rh(s)": [2.0, 2.0, 2.1]}, "own_bonds_Å": {"C1–C2": 1.51, "C2–C3": 1.51, "C2–C4": 1.51}, "bader_charge_e": -0.94, "bader_charges_e": {"C1": -0.3, "C2": -0.03, "C3": -0.3, "C4": -0.3}, "work_function_eV": {"clean": 5.43, "with_it": 5.56}, "d_band_centre_of_the_bonded_atoms_when_clean_eV": -1.77, "largest_move_of_a_slab_atom_Å": 0.26, "wavenumbers_cm-1": "327 330 436 492 497 516 597 599 662 881 917 917", "poses_and_their_eV_above_it_on_the_structures_mesh": [["C to 3 Rh (×3); C to 1 Rh", 0.0], ["C to 3 Rh (×3); C to 1 Rh", 0.09]], "structure_Å": "C1 0.00 0.00 1.28; C2 -1.24 -0.72 1.76; C3 -1.24 -2.15 1.28; C4 -2.48 0.00 1.28; Rh(s) -1.24 -0.72 -0.26; Rh(s) 1.48 -0.73 0.15; Rh(s) 0.11 1.64 0.16; Rh(s) -2.61 -3.07 0.16; Rh(s) 0.13 -3.07 0.15; Rh(s) -3.96 -0.72 0.15; Rh(s) -2.60 1.64 0.15"}, "run_times": ["a search for a fragment's poses with the learned potential PET-MAD (68 atoms): 256 s on 16 vCPUs (AMD EPYC).", "relaxations with a learned potential, and not DFT (68 atoms): 9 s on one shared H100.", "rev-vdW-DF2 relaxation of a slab, 3 runs (64 to 68 atoms): 27 to 145 s each on 16 vCPUs (AMD EPYC, Intel Xeon).", "rev-vdW-DF2 single point on a slab, with a search for lower electronic states, 3 runs (64 to 68 atoms): 21 to 347 s each on 16 vCPUs (AMD EPYC, Intel Xeon).", "r²SCAN+rVV10 single point on a slab, with a search for lower electronic states, 2 runs (64 to 68 atoms): 103 to 169 s each on 16 vCPUs (AMD EPYC).", "optB88-vdW single point on a slab, with a search for lower electronic states, 2 runs (64 to 68 atoms): 43 to 53 s each on 16 vCPUs (AMD EPYC).", "RPBE single point on a slab, with a search for lower electronic states, 2 runs (64 to 68 atoms): 26 to 49 s each on 16 vCPUs (AMD EPYC, Intel Xeon).", "rev-vdW-DF2 force constants of an adsorbate by finite differences in the DFT code (68 atoms): 386 s on 16 vCPUs (AMD EPYC)."]}